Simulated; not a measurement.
{"formula": "CH3EuO7S", "space_group": "P4_1", "property": "Bader charges", "method": {"name": "r²SCAN+rVV10, with Bader's analysis of the density", "program": "our DFT code", "known_error": "In our tests on over 100 crystals, our DFT code's and VASP's mean charges of an element differed by 0.01 e in the median, and by about 0.3 e at most, in perchlorates, where our DFT code's match a calculation with all the electrons."}, "notes": ["Sites are numbered by element in the order of the structure's list, and are given only where an element's atoms differ by 0.05 e or more.", "A Bader charge is not an oxidation state: in a salt it's usually smaller, and in an alloy it also counts how the atoms share the space.", "Our own script averages the atoms' charges, and gives any maximum of the density on a bond between two like atoms of a non-metal or metalloid to those atoms.", "The remaining notes are on the crystal's structure and ground state.", "r²SCAN puts Eu's filled 4f levels too high, which narrows the gap of a compound of divalent Eu or closes it, and its volume can be 5% too small. It also binds trivalent Eu too weakly, by about 0.6 eV for each Eu atom beyond its usual error, in our test against measurement.", "Beside the open 4f shell of trivalent Ce, Eu or Yb, the gap in r²SCAN+rVV10 usually opens at the 4f levels, and was 4 to 8 times too narrow in our tests on five oxides.", "r²SCAN+rVV10 can choose the wrong magnetic order, or give one to a crystal that really has none."], "caution": "The crystal's structure or ground state is in some doubt; see the notes after the results.", "structure": {"cell": {"a": 6.905, "c": 11.47}, "sites": [["Eu", "4a", 0.1213, 0.3785, 0], ["H", "4a", 0.0458, 0.8724, 0.043], ["H", "4a", 0.1789, 0.6074, 0.2224], ["H", "4a", 0.3879, 0.5524, 0.1798], ["C", "4a", 0.1301, 0.8757, 0.9621], ["S", "4a", 0.2251, 0.386, 0.6885], ["O", "4a", 0.037, 0.8223, 0.668], ["O", "4a", 0.0962, 0.385, 0.7905], ["O", "4a", 0.1102, 0.4225, 0.5829], ["O", "4a", 0.1741, 0.7182, 0.9135], ["O", "4a", 0.1986, 0.6798, 0.4229], ["O", "4a", 0.257, 0.5833, 0.1533], ["O", "4a", 0.3748, 0.5403, 0.7019]], "relaxed_in": "r²SCAN+rVV10", "starting_structure": "a measured one from the Crystallography Open Database"}, "values": {"mean_charges_e": {"Eu": 2.26, "H": 0.46, "C": 1.68, "S": 4.13, "O": -1.35}, "charges_of_unlike_sites_e": {"H1": 0.12, "H2": 0.63, "H3": 0.64, "O1": -1.29, "O2": -1.42, "O3": -1.4, "O4": -1.27, "O5": -1.42, "O6": -1.24, "O7": -1.42}, "mean_basin_volumes_Å3": {"Eu": 14.7, "H": 3.0, "C": 6.3, "S": 3.3, "O": 14.7}}, "ground_state": {"method": "r²SCAN+rVV10", "program": "our DFT code", "energy_above_hull_meV_per_atom": 43, "magnetic_order": "ferromagnetic"}, "notes_on_the_results": {"notes": ["The remaining notes are on the crystal's structure and ground state.", "Its Eu has a moment of about 6 μB, which marks it as trivalent, or nearly so. The real trivalent ion has no moment in its ground state, since its orbital moment, which is left out here, cancels its spin. r²SCAN+rVV10 also puts its one empty majority-spin 4f level at or just above the Fermi level, which closes any real gap or makes it far too narrow."]}, "run_times": {"this_property": ["Our DFT code, r²SCAN+rVV10 single point with Bader charges (52 atoms, 96 k-points, spin-polarised): 2.5 min on 16 vCPUs (AMD EPYC)."]}}